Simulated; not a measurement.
{"formula": "NiV3S6", "space_group": "P-1", "property": "effective masses", "method": {"name": "HSE06 without spin–orbit coupling or phonons, as the bare bands' conductivity masses, averaged over each edge's carriers at 300 K", "program": "dft"}, "notes": ["HSE06 can open a false gap in a magnetic chalcogenide, pnictide or intermetallic compound of V, Cr, Fe, Co or Ni that is really a metal, or make a real gap far too wide: in one of our tests three times the measured one.", "Coordinates of k are in the reciprocal axes of the conventional cell.", "The remaining notes are on the crystal's structure and ground state.", "Without a U, r²SCAN can turn an insulating sulfide or selenide with moments into a metal, as r²SCAN did GaV₄S₈ in our tests, though most such metals had no gap in HSE06 either.", "r²SCAN can give a metal moments that are too large, or that the real one lacks, and can choose the wrong order."], "caution": "Some of these results are doubtful; see the notes after them.", "structure": {"cell": {"a": 5.821, "b": 5.845, "c": 6.478, "alpha": 64.73, "beta": 64.58, "gamma": 60.82}, "sites": [["Ni", "1a", 0, 0, 0], ["V", "1h", 0.5, 0.5, 0.5], ["V", "2i", 0.1948, 0.1797, 0.4768], ["S", "2i", 0.0877, 0.7658, 0.7348], ["S", "2i", 0.2451, 0.5914, 0.2488], ["S", "2i", 0.4109, 0.0905, 0.7535]], "relaxed_in": "r²SCAN", "starting_structure": "a calculated one from the Materials Project"}, "values": {"electron_mass_mₑ": 1.0, "electron_mass_in_the_lightest_direction_mₑ": 0.5, "electron_mass_in_the_heaviest_direction_mₑ": 3.3, "electron_density_of_states_mass_mₑ": 0.86, "effective_density_of_conduction_states_at_300_K_per_cm3": 2e+19, "hole_mass_mₑ": 1.1, "hole_mass_in_the_lightest_direction_mₑ": 0.55, "hole_mass_in_the_heaviest_direction_mₑ": 7.6, "hole_density_of_states_mass_mₑ": 1.2, "effective_density_of_valence_states_at_300_K_per_cm3": 3.4e+19}, "ground_state": {"method": "r²SCAN", "program": "dft", "energy_above_hull_meV_per_atom": 37, "magnetic_order": "ferrimagnetic"}, "notes_on_the_results": {"notes": ["Electrons at 300 K, from the DFT code's levels in HSE06, without spin–orbit coupling, which isn't set up here for magnets. The sums are on a k-mesh of 2,592 points, which is filled where there are carriers. HSE06's levels were found at 328 distinct points, and give a gap of 0.29 eV. The electrons lie in one valley at the zone-boundary point k = (0, 0, 0.5).", "Over all their valleys, the conductivity mass is 0.50 mₑ at 19° from a, 1.65 at 13° from the normal to the ac plane and 3.28 at 19° from the normal to the ab plane, with a harmonic mean of 1.03. The density-of-states mass is 0.86 mₑ, and so the complexity factor is 0.8, which is that mass over the conductivity mass's harmonic mean in all three directions, both unrounded, to the power 3/2. Among the calculated states within 0.1 eV of the edge, the next band of its spin lies at least 0.88 eV higher at the same wavevector.", "The electrons' edge is of the majority spin. The density-of-states mass is that of one band with both spins which would hold as many carriers. The masses are averaged over any magnetic domains, with the moments held in their order, which a real crystal may have lost at 300 K.", "The least direct gap is only 0.49 eV. Light masses often go nearly as that gap, and then share HSE06's error in it. Their mean at 300 K can be well above the mass at the edge itself.", "Holes at 300 K, from the DFT code's levels in HSE06, without spin–orbit coupling, which isn't set up here for magnets. The sums are on a k-mesh of 2,640 points, which is filled where there are carriers. HSE06's levels were found at 1,067 distinct points, and give a gap of 0.29 eV. The holes lie in one valley at the zone-boundary point k = (0, 0.5, 0.5). Another maximum is 0.20 eV further from the gap, in one valley at the zone-boundary point k = (0, 0, 0.5).", "Over all their valleys, the conductivity mass is 0.55 mₑ at 11° from a, 1.12 at 32° from b and 7.56 at 29° from the normal to the ab plane, with a harmonic mean of 1.05. The density-of-states mass is 1.23 mₑ, and so the complexity factor is 1.3, which is that mass over the conductivity mass's harmonic mean in all three directions, both unrounded, to the power 3/2. Among the calculated states within 0.1 eV of the edge and the valleys within 0.2 eV, the next band of its spin lies at least 0.20 eV lower at the same wavevector.", "HSE06 can misplace one valley against another by 0.1 eV. The assured values, the least that are left with any one moved that far, though none beyond 0.2 eV is moved towards the edge, are 1.23 mₑ for the density-of-states mass and 1.3 for the complexity factor. With such a move either way, of the farther valleys too, or with none, the conductivity mass is estimated at 0.55 mₑ in whichever direction is then lightest, and 7.37 to 7.56 in the heaviest.", "The holes' edge is of the majority spin. The density-of-states mass is that of one band with both spins which would hold as many carriers. The masses are averaged over any magnetic domains, with the moments held in their order, which a real crystal may have lost at 300 K.", "The remaining notes are on the crystal's structure and ground state.", "The crystal's relaxation began in space group R-3 with 10 atoms in the primitive cell, and didn't keep that symmetry.", "Against the structure on which the magnetic orders were first compared, the lowest one's relaxation strains the crystal by up to 2.3% and shifts atoms by up to 0.14 Å."], "on_the_method": {"known_error": "We have no test on magnets or on so narrow a gap, and in our tests on 15 crystals without moments and with gaps over 1 eV, HSE06's electron masses were typically 10% from the measured ones, while holes' are less sure."}}, "run_times": {"this_property": ["HSE06 single point with band energies, 102 runs (10 atoms, 100 k-points, spin-polarised): from 4.8 min (bands at 9 k-points) to 24 min (bands at 14 k-points) on 16 vCPUs, summing to 16 h.", "PBEsol+U single point, 6 runs (10 atoms, 3×3×3 k-mesh, spin-polarised): 13 to 20 s each on 4 vCPUs (Intel Xeon), summing to 1.8 min.", "PBEsol+U search for the lowest filling of the orbitals (10 atoms, 3×3×3 k-mesh, spin-polarised, light settings): 68 s on 4 vCPUs (Intel Xeon).", "Together these used 248 vCPU-hours."]}}